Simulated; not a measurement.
{"formula": "Y2AgAuO4", "space_group": "P-6m2", "property": "Seebeck coefficient against doping and temperature", "of": {"carriers": "electrons"}, "method": {"name": "Boltzmann equation at a constant relaxation time, on r²SCAN's bands with spin–orbit coupling", "program": "The DFT code and BoltzTraP2 26.3.1", "known_error": "In our only tests with gaps over 1 eV in r²SCAN, on three oxides and TiCoSb, whose gaps reach 2.2 eV, it fell short of all 14 measured coefficients, typically by a third. Our checks add no k-points between the lines that a note describes, so a value can occasionally be off by several times what they show, above all where many bands cross near an edge, as in a supercell."}, "notes": ["Each mass is that of one parabolic band with as many electrons and the same conductivity or Seebeck coefficient.", "The values without an axis are for grains of all orientations side by side.", "While one sign of carrier conducts, the coefficient depends on how the relaxation time changes with energy, and not on its length. The second set of values has scattering in proportion to the density of states, which in doped crystals missed measurements by more, nearly always falling short, and sometimes had the wrong sign.", "The highest power factor is sought among the dopings of 10¹⁷ to 10²¹ per cm³ that give the coefficient the carriers' own sign, and leave the Fermi level within 0.5 eV of the gap.", "Doping only moves the Fermi level in the static crystal's bands, which is crude at 10²¹ per cm³. Phonon drag and polarons are left out, and whether the crystal can be so doped or so heated isn't calculated.", "The remaining notes are on the crystal's structure and ground state.", "r²SCAN puts Cu's and Ag's filled d levels too high, so such a compound's gap is typically 0.8 to 1.5 eV too narrow, and can close.", "With spin–orbit coupling a gap in r²SCAN is usually too narrow, so it needn't be nearer the real one than the gap without."], "structure": {"cell": {"a": 3.529, "c": 12.233}, "sites": [["Ag", "1a", 0, 0, 0], ["Y", "2h", "1/3", "2/3", 0.2528], ["Au", "1f", "2/3", "1/3", 0.5], ["O", "2g", 0, 0, 0.1682], ["O", "2i", "2/3", "1/3", 0.3348]], "relaxed_in": "r²SCAN", "starting_structure": "a calculated one from the Open Quantum Materials Database"}, "values": {"net_doping_per_cm3": [1e+18, 1e+19, 1e+20, 1e+21], "seebeck_coefficient_microvolt_per_K": {"300 K": [-482, -287, -115, -11], "600 K": [-572, -374, -186, -53], "900 K": [-636, -438, -247, -104]}, "seebeck_coefficient_with_scattering_by_density_of_states_microvolt_per_K": {"300 K": [-430, -236, -71, 34], "600 K": [-513, -316, -128, 26], "900 K": [-569, -371, -177, -11]}, "seebeck_coefficient_by_axis_microvolt_per_K": {"a": {"300 K": [-484, -289, -119, -29], "600 K": [-582, -385, -199, -79], "900 K": [-658, -460, -270, -134]}, "c": {"300 K": [-481, -286, -112, 19], "600 K": [-562, -364, -173, -10], "900 K": [-612, -414, -219, -50]}}, "conductivity_over_relaxation_time_1e18_per_ohm_m_s": {"300 K": [0.03, 0.3, 2.7, 12], "600 K": [0.024, 0.24, 2.2, 11], "900 K": [0.018, 0.17, 1.6, 9.4]}, "conductivity_over_relaxation_time_by_axis_1e18_per_ohm_m_s": {"a": {"300 K": [0.021, 0.21, 2.0, 11], "600 K": [0.018, 0.18, 1.7, 10], "900 K": [0.014, 0.14, 1.3, 8.9]}, "c": {"300 K": [0.048, 0.47, 4.3, 13], "600 K": [0.037, 0.37, 3.3, 12], "900 K": [0.025, 0.25, 2.2, 10]}}, "fermi_level_above_the_conduction_band_bottom_eV": {"300 K": [-0.08, -0.02, 0.07, 0.27], "600 K": [-0.22, -0.1, 0.03, 0.25], "900 K": [-0.4, -0.22, -0.03, 0.21]}, "conductivity_mass_in_electron_masses": {"300 K": [0.93, 0.94, 1.0, 2.4], "600 K": [1.2, 1.2, 1.3, 2.6], "900 K": [1.6, 1.6, 1.7, 3.0]}, "seebeck_mass_in_electron_masses": {"300 K": [0.92, 0.92, 0.92, 0.37], "600 K": [0.92, 0.92, 0.91, 0.9], "900 K": [1.0, 1.0, 1.0, 1.3]}, "highest_power_factor_over_relaxation_time_1e10_W_per_m_K2_s": {"300 K": 3.8, "600 K": 7.7, "900 K": 11}, "doping_at_that_power_factor_per_cm3": {"300 K": 6e+19, "600 K": 1e+20, "900 K": 3e+20}, "seebeck_coefficient_at_that_power_factor_microvolt_per_K": {"300 K": -145, "600 K": -169, "900 K": -167}, "gap_of_these_bands_eV": 2.45}, "ground_state": {"method": "r²SCAN", "program": "dft", "energy_above_hull_meV_per_atom": 51, "magnetic_order": "none"}, "notes_on_the_results": {"notes": ["The bands have a gap of 2.45 eV, against a gap of 2.66 eV without spin–orbit coupling.", "The sums count the calculated bands' states within 1.2 eV of the band edges, with BoltzTraP2's limit on the Fermi function's argument (fd._FD_XMAX) set to 60. For the second set, our script finds the mean squared velocity at each energy in bins of 0.005 meV, on up to eight randomly shifted k-meshes.", "BoltzTraP2 interpolated the bands from 357 k-points that symmetry leaves distinct, and misses further points near the edges by about 1 meV. The crystal's lattice planes lie up to 12.2 Å apart, so each k-point near a band edge was put on a line of 12 across the zone, at right angles to those planes. As a check, the sums were repeated with lines of half as many, and with a Fourier series that is smoother from one line to the next, each time with other random shifts. That changes the given tables of Seebeck coefficients and conductivities by 2% or less, with a coefficient's size taken as at least 86 μV/K and at most 500."]}, "run_times": {"this_property": ["r²SCAN+SOC single point with band energies, 3 runs (8 atoms, 98 k-points): from 7 s (bands at 32 k-points) to 28 s (bands at 128 k-points) on 16 vCPUs, summing to 58 s.", "r²SCAN+SOC single point with band energies (8 atoms, 98 k-points, bands at 127 k-points): 1.9 min on 4 vCPUs (Intel Xeon).", "BoltzTraP2, band interpolation and Boltzmann transport, 3 runs (8 atoms, 12 bands): from 15 s (273 irreducible k-points) to 20 s (357 irreducible k-points) on 4 vCPUs (AMD EPYC), summing to 51 s.", "Together these used 27 vCPU-minutes."]}}